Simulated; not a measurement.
{"formula": "La5NiPb3", "space_group": "P6_3/mcm", "property": "plasma frequency and Fermi velocity", "method": {"name": "r²SCAN", "program": "The DFT code and BoltzTraP2 26.3.1", "known_error": "In our tests on 28 metals, its plasma frequencies missed the measured ones by 13% in the median and were mostly too high, most of all in the magnets Fe and FeSn, at 1.7 and 2.6 times the measured."}, "notes": ["BoltzTraP2 interpolated the bands from 1425 irreducible k-points. The sums over the Fermi surface are at 300 K, without spin–orbit coupling. The plasma frequency is Drude's, unscreened. All electrons are taken to have one mean free path λ, which isn't calculated. Correlations that make electrons heavier are left out.", "These are the figures of the magnetic order that is given, and can change much with that order."], "caution": "The crystal's structure or ground state is in some doubt; see the notes after the results.", "values": {"plasma_frequency_eV": 1.59, "rms_fermi_velocity_1e5_m_per_s": 1.99, "resistivity_times_mean_free_path_1e-16_ohm_m2": 44.3, "lowest_plasma_frequency_eV": 1.24, "highest_plasma_frequency_eV": 2.12, "resistivity_times_mean_free_path_along_best_axis_1e-16_ohm_m2": 27.0, "resistivity_times_mean_free_path_along_worst_axis_1e-16_ohm_m2": 65.1, "spin_polarisation_of_current_percent": 44}, "structure": {"cell": {"a": 9.609, "c": 7.253}, "sites": [["La", "4d", "1/3", "2/3", 0], ["La", "6g", 0.2369, 0, 0.25], ["Ni", "2b", 0, 0, 0], ["Pb", "6g", 0.5981, 0, 0.25]], "relaxed_in": "r²SCAN", "starting_structure": "a calculated one from the Materials Project"}, "ground_state": {"method": "r²SCAN", "program": "dft", "energy_above_hull_meV_per_atom": 42, "magnetic_order": "ferromagnetic", "kind_of_order_is_decided_in_this_method": false}, "notes_on_the_results": {"notes": ["The plasma frequency is 1.24 eV in the ab plane and 2.12 along c, with a root mean square of 1.59.", "The resistivity times λ is 65.1 × 10⁻¹⁶ Ω m² in the ab plane and 27.0 along c, with a harmonic mean of 44.3.", "The mean plasma frequency is 1.35 eV for the majority spin and 0.84 eV for the minority spin, which add in squares. In these sums the two spins have 0.59 and 0.20 states per eV and atom, with root-mean-square velocities of 1.95 and 2.11 × 10⁵ m/s. With one relaxation time, the current's spin polarisation is 44%, in favour of the majority spin.", "The remaining notes are on the crystal's structure and ground state.", "The magnetic order is undecided, since the lowest states are too close to rank with confidence. DFT often gives a metal weak moments that the real one lacks, so this one's may not be real."]}, "run_times": {"this_property": ["r²SCAN single point with band energies, 14 runs (18 atoms, 175 k-points, spin-polarised): from 38 s (bands at 20 k-points) to 3.4 min (bands at 475 k-points) on 16 vCPUs (AMD EPYC), summing to 32 min.", "BoltzTraP2, band interpolation and Boltzmann transport, 6 runs (18 atoms): from 4 s (24 bands, 20 irreducible k-points) to 29 s (28 bands, 1,425 irreducible k-points) on 4 vCPUs, summing to 58 s.", "Together these used 8.5 vCPU-hours."]}}